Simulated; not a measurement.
{"reaction": "GaH2(NMe2) → GaH(NMe2) + H", "what": "Loss of H from (dimethylamido)dihydridogallium as a radical, in the gas", "ligands": {"NMe2": "dimethylamido"}, "about": "Each species is calculated as one uncharged molecule in vacuum, in its lowest form found, whatever its form in a real solid, liquid or vapour. Molecules are chosen to fill series, and some have never been made.", "series": ["Loss of H from MH2(NMe2) as a radical, in the gas", "Loss of X from Ga(NMe2)X2 as a radical, in the gas", "Loss of H from GaH2Z as a radical, in the gas", "Loss of H from GaHₙ(NMe2)₃₋ₙ as a radical, in the gas"], "method": {"program": "Our DFT code, in Gaussian basis sets, with all electrons and scalar relativity (X2C).", "structures": "Shapes, conformers and spins were searched with the learned potential OrbMol-v2. The lowest few of each spin were then relaxed in PBE0-D3(BJ), which also gave the harmonic vibrations. That used x2c-TZVPPall on C and H, and the energies' basis on other atoms.", "energies": "Single points on those structures, each with a search for lower electronic states, in x2c-TZVPPall (quadruple zeta from K on) with added diffuse functions, and with no counterpoise correction. Open shells are unrestricted, and so is a singlet where that lowers it. Each species has the spin that is lowest in ωB97M-V, which is the main method. ωB97M(2) is a double hybrid.", "CCSD(T)": "On restricted Hartree–Fock orbitals, in x2c-TZVPPall, plus MP2's change on going to x2c-QZVPPall with added diffuse functions. Hf to Hg instead have cc-pwCVTZ-PP and cc-pwCVQZ-PP, with core potentials. The valence is correlated, with any shells just under it, and the rest is frozen. It isn't extrapolated to a complete basis.", "ωB97M-V in PySCF": "A repeat in a second code, PySCF, on the same structures, in def2-TZVPPD, which has core potentials beyond Kr and otherwise no relativity.", "thermal_terms": "An ideal gas at 1 bar, of rigid rotors with PBE0-D3(BJ)'s unscaled harmonic vibrations. The entropy of modes under about 100 cm⁻¹ is damped by Grimme's formula. Only one conformer counts, so entropies and free energies of floppy molecules are rough. All the methods share these terms, and the spin–orbit shift.", "charges_and_bond_orders": "Intrinsic charges and spin populations come from our DFT code's own form of intrinsic atomic orbitals, and bond orders are Wiberg–Mayer indices in similar orbitals.", "spin_orbit_coupling": "Only degenerate radicals' first-order lowering is counted, from their PBE0 orbitals, or for a free atom from our DFT code's built-in PBE atom."}, "check_against_measurements": "This reaction counts as unchecked, as the check had too few cases like it. On 36 measured main-group bond enthalpies (nearly all to H, halogens or alkyls, and none of them to Ga or In), ωB97M-V is off by a mean of 10 kJ/mol (3.1%), and passes the marks that were set beforehand.", "check_of_the_search": "Of 139 random reactions that were searched again, with 2.5 times the effort and other random starts, 0 of 263 species and 2 of 32 saddles came out over 4 kJ/mol lower. The largest fall in a barrier was 41 kJ/mol (13%). The reaction enthalpies moved by a mean of 0.1 kJ/mol (0.04%). That leaves out 1 whose repeat hadn't ended.", "products_less_reactants": {"enthalpy_at_298_K_kJ_per_mol": {"ωB97M-V": 344.7, "PBE0-D3(BJ)": 330.2, "r²SCAN-D4": 333.1, "ωB97M(2)": 345.4, "CCSD(T)": 348.1, "ωB97M-V in PySCF": 345.1}, "agreement": "The 6 values agree on its sign. They span 18 kJ/mol, or 5% of ωB97M-V's.", "its_parts_kJ_per_mol": {"ωB97M-V electronic energy": 360.9, "spin–orbit shift": 0.0, "PBE0-D3(BJ) zero-point energy": -21.9, "heating to 298 K": 5.7}, "PBE0-D3(BJ)_entropy_at_298_K_J_per_mol_K": 124, "ωB97M-V_Gibbs_energy_at_1_bar_kJ_per_mol": {"298 K": 308, "500 K": 282, "700 K": 256}, "D3(BJ)_dispersion's_part_of_PBE0's_value_kJ_per_mol": 0.5}, "the_broken_bond_in_PBE0-D3(BJ)": {"ligand": "H", "distances_Å": {"Ga–H": 1.546}, "bond_order": 0.94, "relaxed_force_constant_N_per_m": 233, "ligand's_intrinsic_charge_e": -0.15, "ligand's_Bader_charge_e": -0.38, "electronic_energy_to_part_the_unrelaxed_fragments_kJ_per_mol": 347, "their_relaxation_afterwards_kJ_per_mol": {"the rest": -1, "the ligand": 0}}, "ceilings_on_the_rate": {"method": "A rough ceiling, as no path was searched: the equilibrium constant, times the rate at which the two products would rejoin if every collision of hard spheres 5 Å across did so, and at most kT/h. A barrier to rejoining, a change of spin or the need to line up makes the real rate lower, perhaps by powers of ten. It's the forward rate alone, in the high-pressure limit, so a small molecule at a reactor's pressure can be far slower, and a surface far faster. The rates aren't checked against measurements, and an error of 10 kJ/mol changes one 8-fold at 300 °C. The methods share their entropies, whose error can be tenfold too, and isn't in the spread.", "200 °C": {"log10_of_the_rate_per_s": {"ωB97M-V": -20.9, "PBE0-D3(BJ)": -19.3, "r²SCAN-D4": -19.6, "ωB97M(2)": -21.0, "CCSD(T)": -21.3}, "spread_across_methods_in_powers_of_ten": 2.0, "in_ωB97M-V": {"set_by": "the products' parting", "ΔH_kJ_per_mol": 347, "log10_of_the_prefactor_of_exp(−ΔH/RT)_per_s": 17.3}}, "300 °C": {"log10_of_the_rate_per_s": {"ωB97M-V": -14.3, "PBE0-D3(BJ)": -13.0, "r²SCAN-D4": -13.2, "ωB97M(2)": -14.4, "CCSD(T)": -14.6}, "spread_across_methods_in_powers_of_ten": 1.6, "in_ωB97M-V": {"set_by": "the products' parting", "ΔH_kJ_per_mol": 347, "log10_of_the_prefactor_of_exp(−ΔH/RT)_per_s": 17.4}}, "400 °C": {"log10_of_the_rate_per_s": {"ωB97M-V": -9.6, "PBE0-D3(BJ)": -8.5, "r²SCAN-D4": -8.7, "ωB97M(2)": -9.7, "CCSD(T)": -9.9}, "spread_across_methods_in_powers_of_ten": 1.4, "in_ωB97M-V": {"set_by": "the products' parting", "ΔH_kJ_per_mol": 348, "log10_of_the_prefactor_of_exp(−ΔH/RT)_per_s": 17.4}}}, "species": [{"species": "GaH2(NMe2)", "name": "(dimethylamido)dihydridogallium", "formula": "C2H8GaN", "spin": "singlet", "starts_relaxed": {"by the learned potential": 24, "by DFT, until clearly higher": 1}, "in_PBE0-D3(BJ)": {"bonds_to_the_centre": [{"ligand": "H", "count": 2, "distances_Å": {"Ga–H": 1.546}, "bond_order": 0.94, "relaxed_force_constant_N_per_m": 233, "ligand's_intrinsic_charge_e": -0.15}, {"ligand": "NMe2", "count": 1, "distances_Å": {"Ga–N": 1.81}, "bond_order": 1.08, "relaxed_force_constant_N_per_m": 375, "ligand's_intrinsic_charge_e": -0.27}], "angles_degrees": {"H–Ga–H": [128], "H–Ga–N": [116]}, "centre's_charge_e": {"intrinsic": 0.57, "Bader": 1.29}, "dipole_moment_D": 0.69, "highest_filled_level_eV": -6.34, "orbital_gap_eV": 5.43, "zero_point_energy_kJ_per_mol": 251.4, "entropy_at_298_K_J_per_mol_K": 323, "strongest_harmonic_infrared_bands_[cm⁻¹,km/mol]": [[728, 130], [1026, 75], [2010, 287], [2980, 209], [3012, 96]], "atoms_Å": "Ga 0.000 0.000 0.000; H 0.446 -0.295 -1.451; H -1.437 0.140 0.553; C 1.104 0.490 2.603; N 1.331 0.209 1.209; C 2.729 0.117 0.876; H 0.036 0.555 2.815; H 1.566 1.442 2.902; H 1.530 -0.291 3.247; H 2.858 -0.095 -0.186; H 3.259 1.052 1.102; H 3.227 -0.682 1.443"}}, {"species": "GaH(NMe2)", "name": "(dimethylamido)hydridogallium", "formula": "C2H7GaN", "spin": "doublet", "⟨S²⟩_in_ωB97M-V": 0.753, "starts_relaxed": {"by the learned potential": 24, "by DFT, until clearly higher": 1}, "in_PBE0-D3(BJ)": {"bonds_to_the_centre": [{"ligand": "H", "count": 1, "distances_Å": {"Ga–H": 1.584}, "bond_order": 0.93, "relaxed_force_constant_N_per_m": 186, "ligand's_intrinsic_charge_e": -0.14}, {"ligand": "NMe2", "count": 1, "distances_Å": {"Ga–N": 1.825}, "bond_order": 1.08, "relaxed_force_constant_N_per_m": 343, "ligand's_intrinsic_charge_e": -0.27}], "angles_degrees": {"H–Ga–N": [116]}, "centre's_charge_e": {"intrinsic": 0.4, "Bader": 0.87}, "centre's_intrinsic_spin_population": 0.83, "dipole_moment_D": 0.79, "highest_filled_level_eV": -5.61, "orbital_gap_eV": 3.25, "zero_point_energy_kJ_per_mol": 229.5, "entropy_at_298_K_J_per_mol_K": 333, "strongest_harmonic_infrared_bands_[cm⁻¹,km/mol]": [[555, 77], [1006, 98], [1789, 201], [2978, 210], [3012, 91]], "atoms_Å": "Ga 0.000 0.000 0.000; H -0.740 -0.486 1.314; C 0.934 2.440 -1.244; N 0.278 1.799 -0.135; C -0.144 2.723 0.888; H 0.274 3.167 -1.738; H 1.240 1.705 -1.990; H 1.831 2.986 -0.921; H 0.709 3.275 1.307; H -0.852 3.465 0.493; H -0.635 2.195 1.707"}}, {"species": "H", "name": "hydrogen atom", "formula": "H", "smiles": "[H]", "spin": "doublet", "⟨S²⟩_in_ωB97M-V": 0.75}], "run_times": ["search over shapes, conformers and spins, with the learned potential OrbMol-v2, 2 runs (11 to 12 atoms): 41 to 53 s each on 4 vCPUs (AMD EPYC).", "PBE0-D3(BJ) relaxations and vibrations, in our DFT code, 3 runs (1 to 12 atoms): 4 to 124 s each on 4 vCPUs (AMD EPYC, Intel Xeon).", "single points in four functionals, with PBE0's charges and bond orders, in our DFT code, 3 runs (1 to 12 atoms): 7 to 88 s each on 4 vCPUs (AMD EPYC, Intel Xeon).", "CCSD(T) in a triple-zeta basis, and MP2 in a quadruple-zeta one, in our DFT code, 2 runs (11 to 12 atoms): 33 to 95 s each on 16 vCPUs (AMD EPYC).", "CCSD(T) in a triple-zeta basis, and MP2 in a quadruple-zeta one, in our DFT code (1 atoms): 2 s on 4 vCPUs (AMD EPYC).", "PBE0-D3(BJ) single points of the two unrelaxed fragments, in our DFT code (11 atoms): 8 s on 4 vCPUs (AMD EPYC)."]}